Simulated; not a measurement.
{"formula": "Ba4AgTe3", "space_group": "Pmmm", "property": "Bader charges", "method": {"name": "r²SCAN+rVV10, with Bader's analysis of the density", "program": "our DFT code", "known_error": "In our tests on over 100 crystals, our DFT code's and VASP's mean charges of an element differed by 0.01 e in the median, and by about 0.3 e at most, in perchlorates, where our DFT code's match a calculation with all the electrons."}, "notes": ["Sites are numbered by element in the order of the structure's list, and are given only where an element's atoms differ by 0.05 e or more.", "A Bader charge is not an oxidation state: in a salt it's usually smaller, and in an alloy it also counts how the atoms share the space.", "Our own script averages the atoms' charges, and gives any maximum of the density on a bond between two like atoms of a non-metal or metalloid to those atoms.", "Electrons between the atoms, as in an electride, count as an atom's unless the density has a maximum there.", "The values leave out spin–orbit coupling."], "structure": {"cell": {"a": 4.898, "b": 6.956, "c": 9.96}, "sites": [["Ag", "1a", 0, 0, 0], ["Ba", "1e", 0, 0.5, 0], ["Ba", "1g", 0, 0.5, 0.5], ["Ba", "2s", 0.5, 0, 0.2522], ["Te", "1c", 0, 0, 0.5], ["Te", "2t", 0.5, 0.5, 0.2491]], "relaxed_in": "r²SCAN+rVV10", "starting_structure": "a calculated one from the Open Quantum Materials Database"}, "values": {"mean_charges_e": {"Ag": -1.08, "Ba": 1.35, "Te": -1.44}, "charges_of_unlike_sites_e": {"Ba1": 1.34, "Ba2": 1.39, "Ba3": 1.34}, "mean_basin_volumes_Å3": {"Ag": 49.0, "Ba": 30.7, "Te": 55.8}}, "ground_state": {"method": "r²SCAN+rVV10", "program": "our DFT code", "energy_above_hull_meV_per_atom": 97, "magnetic_order": "none"}, "notes_on_the_results": {"notes": ["The remaining notes are on the crystal's structure and ground state.", "The crystal's relaxation began in space group Pm with 8 atoms in the primitive cell, and ended within 0.03 Å of the higher symmetry of space group Pmmm."]}, "run_times": {"this_property": ["Our DFT code, r²SCAN+rVV10 single point with Bader charges (8 atoms, 240 k-points): 36 s on 16 vCPUs (Intel Xeon)."]}}